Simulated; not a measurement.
{"material": "amorphous Ga₆₈In₃₂ oxide", "nominal_atomic_percent": {"Ga": 27.2, "In": 12.8, "O": 60.0}, "how_its_cells_were_made": "The learned potential PET-MAD-S 1.6 cooled 6 melts of about 100 atoms (starting temperature 3100 to 3400 K) at 68 to 74 K/ps, with its pressure corrected to DFT's, to 45% of their starting temperature, and then to 300 K in a few ps. VASP, in r²SCAN+rVV10 without spin, then relaxed each glass's atoms and volume at 0 K. Springs kept the hot anions from pairing. So fast a quench leaves more disorder than a real glass has, and the composition may really crystallise or unmix.", "cell": "Number 5 of 6. One cell's values scatter about the glass's.", "atoms_in_the_cell": {"Ga": 27, "In": 13, "O": 60}, "structure": {"method": "A learned potential's quench, last relaxed in r²SCAN+rVV10 by our DFT code.", "cubic_cell_side_angstrom": 10.693, "positions_angstrom": {"Ga": [[6.5, 2.88, 4.92], [9.08, 2.28, 6.99], [1.4, 10.53, 6.81], [7.09, 7.47, 1.68], [4.43, 3.04, 2.33], [1.77, 1.0, 1.91], [9.42, 4.12, 4.93], [0.43, 1.04, 4.42], [2.25, 2.57, 8.6], [4.32, 0.28, 3.65], [7.42, 5.55, 9.82], [9.67, 8.75, 5.54], [2.2, 5.02, 0.77], [10.42, 4.25, 9.58], [7.96, 2.28, 10.13], [6.83, 6.24, 4.9], [7.61, 1.07, 2.17], [4.79, 2.75, 10.28], [0.03, 0.86, 9.7], [6.02, 2.11, 7.54], [10.3, 3.45, 1.84], [8.15, 9.69, 10.67], [1.69, 4.8, 6.15], [1.69, 9.19, 0.1], [9.35, 5.97, 7.32], [9.94, 8.91, 8.56], [2.88, 8.19, 2.59]], "In": [[5.02, 10.26, 0.81], [7.1, 8.14, 7.57], [0.43, 6.33, 3.47], [4.5, 7.1, 10.55], [1.65, 7.07, 8.43], [4.61, 5.13, 7.55], [3.97, 10.25, 8.45], [3.47, 2.34, 5.84], [10.11, 9.34, 2.25], [3.87, 8.15, 5.95], [6.91, 9.56, 4.19], [7.3, 4.13, 2.28], [3.81, 5.71, 3.75]], "O": [[4.18, 6.99, 1.95], [3.45, 8.95, 10.17], [5.1, 6.37, 5.57], [9.61, 4.68, 3.06], [5.66, 5.86, 9.22], [8.19, 9.37, 8.87], [2.0, 5.44, 2.54], [1.27, 8.21, 1.64], [8.59, 4.14, 9.8], [7.94, 9.31, 5.94], [3.51, 9.84, 2.26], [4.96, 1.93, 4.4], [9.1, 1.69, 8.77], [10.24, 7.79, 7.08], [6.86, 7.49, 3.49], [7.24, 0.57, 0.34], [4.73, 0.96, 7.09], [2.33, 0.82, 8.16], [8.63, 8.3, 1.14], [2.41, 8.96, 7.24], [7.94, 6.7, 6.23], [3.47, 3.67, 0.81], [5.41, 3.57, 6.47], [7.53, 2.39, 3.44], [0.88, 10.54, 3.05], [2.62, 7.47, 4.29], [0.72, 2.64, 9.63], [2.94, 4.23, 4.93], [7.4, 1.87, 6.33], [4.86, 9.6, 4.8], [2.69, 6.14, 10.08], [0.24, 5.44, 8.29], [0.14, 5.42, 5.37], [8.34, 6.71, 8.77], [0.35, 4.63, 0.59], [0.54, 8.23, 9.69], [3.82, 3.49, 8.82], [6.41, 2.75, 9.2], [9.84, 10.46, 0.25], [4.46, 0.91, 10.09], [6.11, 8.47, 0.4], [1.75, 3.19, 6.97], [0.07, 10.49, 8.19], [7.51, 4.56, 4.57], [9.96, 7.93, 3.9], [10.03, 2.33, 5.31], [5.09, 8.5, 7.75], [5.9, 2.78, 1.15], [0.7, 2.33, 2.71], [5.31, 4.41, 3.19], [9.0, 4.16, 6.83], [7.13, 5.76, 0.98], [5.98, 0.07, 2.63], [10.65, 10.29, 5.6], [3.39, 1.56, 2.54], [2.8, 6.1, 7.02], [8.54, 10.45, 3.12], [1.61, 0.35, 0.18], [8.76, 2.57, 1.18], [2.15, 0.84, 5.29]]}}, "density": {"method": "The volume that VASP's r²SCAN+rVV10 gave after the learned potential's quench.", "known_error": "It was 4% from the measured density (root mean square) in 45 oxide glasses and dense films.", "g_per_cm3": 5.89}, "thermal_conductivity": {"method": "Calculated by the harmonic theory of Allen and Feldman, in r²SCAN+rVV10 without spin, by our plane-wave PAW DFT code. That relaxed the cell's atoms again at its volume, to 0.003 eV/Å, and found its force constants by perturbation theory, at 500 eV and Γ. They were interpolated to 4×4×4 wavevectors, with the long-ranged forces of the Born charges. A mode's diffusivity sums its couplings to the others by the heat flux, and we gave that sum's delta function a Gaussian's standard deviation of 1.1 meV, which is four spacings of the lower half of the modes. The modes have Bose–Einstein statistics, and the structure is frozen at every temperature. Anharmonicity, the long free paths of sound waves, any electrons' heat and a film's interfaces are left out.", "known_error": "It usually reads low, and it failed its check on films. For about 55 bulk oxide glasses at room temperature, it gave a median 0.8 of the measured value, and 0.65 to 1.1 for eight in ten. About a quarter of those were measured as diffusivities, which we multiplied by our own heat capacities. For 19 oxide and nitride films the median was 0.8 too, but that range was 0.5 to 1.6, and it predicted the changes between one laboratory's films no better than assuming none. In–Zn and In–Ga–Zn oxides read 0.45 to 0.75, and no oxide of Hf or Zr could be checked. Other temperatures are nearly unchecked, and the cold values can be much lower still, as Si₃N₄'s was at 100 K.", "at_300_k_w_per_m_k": 0.802, "along_x_y_and_z_at_300_k_w_per_m_k": [0.792, 0.769, 0.845], "by_temperature_w_per_m_k": {"100 K": 0.449, "150 K": 0.591, "200 K": 0.688, "250 K": 0.755, "300 K": 0.802, "400 K": 0.861, "500 K": 0.893, "600 K": 0.912}}, "dielectric_response": {"method": "Perturbation theory in r²SCAN+rVV10 by our DFT code, on a shifted 2×2×2 mesh, with the ions' part from the harmonic modes at Γ. One soft mode can dominate that part in a cell.", "known_error": "These weren't themselves checked against measurements. In 356 oxide cells both constants were a median 2% above those of a method in VASP, whose static constant erred by about 25% against measured oxides. That one was 1.6 to 1.8 times too high for five of nine films with much La or Zr, and only 0.4 to 0.6 of the four highest measured constants, those of Nb₂O₅, SrTa₂O₆, LaLuO₃ and a bismuth borate.", "electronic_dielectric_constant": 3.93, "static_dielectric_constant": 14.0, "mean_born_charges_e": {"Ga": 2.97, "In": 3.25, "O": -2.04}}, "run_times": ["r²SCAN+rVV10 relaxation, perturbation theory with a field and Allen–Feldman sums in our DFT code (100 atoms): 579 s on 16 vCPUs (AMD EPYC)."]}